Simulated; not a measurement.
{"material": "amorphous SiO₂/largely crystalline HfO₂ with an oxide layer of Ca", "family": "dipole layers between amorphous silica and largely crystalline hafnia", "design": {"dopant": "Ca", "codopant": null, "share": 50}, "added_cations_1e14_per_cm2": {"Ca": 7.26}, "method": "Learned potentials made this structure. NEP89 quenched the two films, and PET-MAD relaxed them, and then, with every mass set to 25 u, melted the middle of the stack at 5000 K, held it at 3200 K for 4.5 ps, cooled it to 1400 K in 9 ps and then to 100 K, and relaxed it. r²SCAN at 500 eV (PAW, Γ point, dipole correction) then relaxed it for up to 12 steps, towards 0.12 eV/Å. Atoms tagged 0 stayed where the potentials put them, and those tagged 2 moved as one body. The undoped stacks' and crystalline oxides' values were calculated beforehand in the DFT code, with the same PAW files. A threshold shift is the vacuum step of a blank, which is the same stack with a layer of HfO₂, less this stack's.", "check_against_measurements": "This method missed its check: for six elements, differences between mean shifts were 0.32 V off, where 0.25 was allowed and predicting no change gives 0.44. That supports a large change's direction, and not its size. The other quantities are unchecked. No measured shift was compared for Ca.", "limits": "There is no silicon channel, gate metal or fixed charge, and the layer was put at the interface by hand. The potentials have no explicit long-range electrostatics. PET-MAD's energies favour large dipoles more than r²SCAN's do, so it probably exaggerates differences between layers. The slab's free faces can set its gap. The melt's height is fixed by an assumed volume for each oxide, which the added thickness mostly repeats.", "note": "This is one small glass. Its step scatters from glass to glass by 0.6 to 1.2 V, depending on the layer, so only the mean of many is a prediction. A state's shares are as the DFT code divides it among the atoms, and another division would give other shares.", "zero_of_the_shifts": "The blank only adds HfO₂ to HfO₂, which should shift nothing, yet its vacuum step lies 0.26 ± 0.05 V from that of the stack with no layer, for an unknown cause. So the zero of these shifts is unsure by about that much, and those from the blank were mostly more negative than the measured ones.", "threshold_shift_of_all_cells_V": {"mean": -0.842, "standard_error": 0.079, "cells": 128, "mean_from_the_stack_with_no_layer": -0.578}, "r2SCAN": {"vacuum_step_hafnia_less_silica_eV": -1.446, "slab_gap_eV": 3.828, "highest_filled_state_shares": {"O": 0.94, "Si": 0.04, "Hf": 0.0, "Ca": 0.02}, "lowest_empty_state_shares": {"O": 0.4, "Si": 0.0, "Hf": 0.6, "Ca": 0.0}, "threshold_shift_V": 0.107, "largest_force_left_eV_per_angstrom": 0.298, "dopants": {"Ca": {"effective_coordination_number": 5.08, "oxygen_bond_angstrom": 2.355, "share_of_its_oxygens_on_Si": 0.73, "share_of_its_oxygens_on_Hf": 0.46}}, "Si_O_Si_bridges": 38, "oxygens_on_one_Si": 20, "O_O_bonds": 0}, "structure_from_the_learned_potentials": {"cell_angstrom": [10.5, 10.5, 29.0], "elements": "O Si O O O O Si O O O Si O O O Si O O Si O Si O Si O O O Si O Si Si O Si Si O O O O Si O O O O O Si O O O O O Si Si Si Si O O O O O O O O Si O O Si Si Si O O Si O Si O Hf O O O Hf Hf Hf O O O Hf Hf O O O Hf Hf O O Hf O O O O Hf O O Hf Hf Hf O O O O O O Hf O Hf O O O O O Hf O Hf Hf O Hf O Hf O O O O O O Hf O Hf O O O O O Hf Hf O O O O Ca O O Ca Ca Ca Ca O Ca Ca O O O O O Ca", "tags": "1010111101100101101110101000101111011100001000010010101001000001011011002222222111221221121211111221122211222111212121212121212122112212121112111111111111111111", "positions_angstrom": [[5.477, 1.152, 13.206], [9.276, 6.598, 9.166], [2.525, 0.003, 11.544], [2.996, 5.014, 5.449], [9.018, 3.062, 10.359], [10.463, 9.451, 11.081], [4.191, 7.364, 13.828], [10.353, 0.228, 13.412], [1.563, 6.036, 7.18], [8.796, 6.312, 10.685], [10.178, 0.326, 11.764], [9.256, 2.443, 7.734], [2.486, 1.594, 9.174], [2.816, 1.941, 15.489], [8.118, 1.306, 7.623], [8.522, 0.667, 11.45], [4.549, 6.333, 12.548], [5.619, 5.34, 8.72], [4.499, 1.457, 10.769], [3.219, 0.585, 10.255], [9.454, 5.13, 13.022], [3.418, 9.474, 7.703], [4.783, 3.683, 12.374], [8.483, 7.932, 8.648], [1.228, 4.232, 13.989], [4.455, 5.193, 6.152], [5.246, 6.572, 5.79], [1.819, 4.564, 6.517], [5.315, 2.178, 11.958], [4.248, 5.209, 7.81], [0.635, 5.147, 12.81], [0.157, 3.134, 10.532], [7.612, 3.993, 15.12], [3.454, 6.481, 14.981], [0.328, 7.123, 9.113], [9.406, 1.728, 15.399], [2.691, 0.732, 16.491], [0.781, 4.333, 11.392], [0.644, 3.569, 9.021], [4.739, 2.2, 7.866], [10.146, 8.079, 6.738], [4.772, 8.794, 7.127], [9.568, 0.194, 14.881], [6.522, 4.073, 8.201], [7.016, 1.912, 6.589], [3.622, 9.763, 9.306], [6.17, 6.789, 8.248], [6.746, 2.53, 11.314], [5.922, 2.996, 7.11], [5.887, 7.631, 6.875], [7.925, 1.871, 10.48], [8.675, 8.676, 7.222], [9.386, 4.185, 17.861], [8.685, 10.321, 7.271], [0.442, 1.687, 11.209], [0.257, 4.085, 6.414], [2.465, 3.141, 7.038], [5.565, 8.206, 14.171], [2.119, 8.528, 7.556], [7.323, 1.287, 9.037], [10.026, 3.853, 7.867], [3.101, 0.407, 6.97], [5.366, 3.873, 5.85], [5.401, 5.142, 11.896], [0.922, 7.451, 7.619], [8.354, 6.098, 12.268], [6.96, 5.248, 12.282], [9.201, 5.213, 8.267], [6.453, 4.296, 16.13], [5.297, 5.27, 10.273], [3.167, 1.871, 7.718], [7.318, 8.254, 6.384], [9.608, 2.525, 22.021], [8.253, 9.528, 23.482], [3.002, 6.024, 23.492], [8.252, 6.024, 23.483], [9.62, 6.023, 22.014], [6.951, 4.272, 23.12], [9.62, 9.526, 22.013], [9.308, 6.008, 19.821], [4.092, 7.835, 18.003], [9.323, 9.471, 19.817], [1.706, 7.774, 23.121], [6.957, 7.775, 23.113], [9.4, 0.806, 18.053], [8.194, 0.788, 21.531], [5.803, 2.527, 23.549], [0.096, 2.526, 18.247], [7.985, 7.779, 19.394], [2.944, 4.267, 21.54], [2.761, 9.814, 15.801], [1.698, 0.776, 23.128], [5.435, 2.999, 16.075], [1.529, 9.595, 19.508], [4.056, 6.042, 19.875], [9.27, 7.764, 17.848], [5.375, 9.525, 18.278], [0.55, 2.525, 23.551], [5.473, 4.272, 21.736], [5.368, 2.53, 18.17], [2.698, 4.299, 19.373], [4.368, 6.025, 22.019], [0.224, 4.272, 21.738], [5.812, 6.03, 23.541], [0.124, 6.04, 15.989], [1.52, 2.489, 19.692], [2.956, 7.777, 21.537], [5.472, 0.779, 21.737], [4.356, 2.526, 22.028], [1.313, 7.819, 17.753], [2.653, 0.778, 19.491], [6.464, 0.748, 17.811], [5.813, 9.523, 23.543], [3.107, 8.457, 13.291], [5.483, 7.776, 21.725], [6.791, 6.047, 19.493], [6.951, 0.778, 23.12], [6.787, 9.533, 19.702], [4.367, 9.526, 22.021], [0.02, 9.457, 17.973], [2.994, 2.528, 23.509], [2.613, 7.766, 19.384], [8.195, 4.266, 21.532], [8.043, 4.306, 19.419], [0.561, 6.028, 23.545], [10.335, 9.66, 15.912], [3.002, 9.528, 23.493], [4.142, 4.364, 17.943], [0.224, 0.779, 21.738], [2.943, 0.788, 21.542], [5.301, 6.173, 18.132], [5.914, 5.818, 16.142], [1.699, 4.272, 23.128], [8.244, 2.527, 23.5], [1.433, 0.892, 17.61], [0.235, 7.775, 21.728], [6.826, 2.531, 19.615], [8.208, 7.777, 21.527], [7.941, 0.772, 19.427], [0.121, 6.039, 17.896], [6.58, 7.96, 17.725], [0.56, 9.522, 23.544], [1.083, 6.666, 12.778], [1.568, 5.993, 19.477], [1.508, 7.739, 15.035], [8.134, 7.464, 13.079], [9.347, 2.581, 19.892], [2.918, 4.263, 15.45], [9.814, 4.029, 15.156], [1.767, 8.265, 11.379], [3.272, 0.174, 13.668], [4.088, 9.643, 19.867], [7.07, 9.405, 12.734], [7.366, 7.627, 15.331], [1.415, 4.093, 17.694], [8.033, 10.11, 14.634], [6.736, 4.156, 17.782], [3.91, 0.778, 17.742], [4.082, 2.465, 19.805], [7.048, 1.717, 14.901]]}, "structure_after_r2SCAN": {"cell_angstrom": [10.5, 10.5, 29.0], "elements": "O Si O O O O Si O O O Si O O O Si O O Si O Si O Si O O O Si O Si Si O Si Si O O O O Si O O O O O Si O O O O O Si Si Si Si O O O O O O O O Si O O Si Si Si O O Si O Si O Hf O O O Hf Hf Hf O O O Hf Hf O O O Hf Hf O O Hf O O O O Hf O O Hf Hf Hf O O O O O O Hf O Hf O O O O O Hf O Hf Hf O Hf O Hf O O O O O O Hf O Hf O O O O O Hf Hf O O O O Ca O O Ca Ca Ca Ca O Ca Ca O O O O O Ca", "tags": "1010111101100101101110101000101111011100001000010010101001000001011011002222222111221221121211111221122211222111212121212121212122112212121112111111111111111111", "positions_angstrom": [[5.469, 1.037, 13.12], [9.276, 6.598, 9.166], [2.534, -0.032, 11.521], [2.996, 5.014, 5.449], [8.99, 3.12, 10.352], [10.501, 9.562, 10.844], [4.159, 7.325, 13.864], [10.358, 0.283, 13.249], [1.563, 6.036, 7.18], [8.686, 6.293, 10.612], [10.184, 0.378, 11.617], [9.256, 2.443, 7.734], [2.486, 1.594, 9.174], [2.424, 1.779, 14.948], [8.118, 1.306, 7.623], [8.534, 0.694, 11.367], [4.398, 6.131, 12.715], [5.619, 5.34, 8.72], [4.518, 1.42, 10.72], [3.216, 0.581, 10.238], [9.307, 5.139, 12.851], [3.418, 9.474, 7.703], [4.708, 3.6, 12.339], [8.483, 7.932, 8.648], [1.079, 4.564, 13.947], [4.455, 5.193, 6.152], [5.246, 6.572, 5.79], [1.819, 4.564, 6.517], [5.315, 2.122, 11.928], [4.248, 5.209, 7.81], [0.462, 5.314, 12.682], [0.127, 3.196, 10.517], [7.37, 3.613, 14.645], [3.589, 6.535, 15.226], [0.328, 7.123, 9.113], [9.519, 1.776, 15.352], [2.247, 0.698, 16.076], [0.746, 4.422, 11.344], [0.644, 3.569, 9.021], [4.739, 2.2, 7.866], [10.146, 8.079, 6.738], [4.772, 8.794, 7.127], [9.526, 0.278, 14.659], [6.522, 4.073, 8.201], [7.016, 1.912, 6.589], [3.622, 9.763, 9.306], [6.17, 6.789, 8.248], [6.725, 2.541, 11.294], [5.922, 2.996, 7.11], [5.887, 7.631, 6.875], [7.916, 1.909, 10.457], [8.675, 8.676, 7.222], [8.876, 4.2, 17.391], [8.685, 10.321, 7.271], [0.463, 1.758, 11.158], [0.257, 4.085, 6.414], [2.465, 3.141, 7.038], [5.464, 8.291, 14.026], [2.119, 8.528, 7.556], [7.323, 1.287, 9.037], [10.026, 3.853, 7.867], [3.101, 0.407, 6.97], [5.366, 3.873, 5.85], [5.292, 5.081, 11.885], [0.922, 7.451, 7.619], [8.211, 6.135, 12.164], [6.837, 5.278, 12.226], [9.201, 5.213, 8.267], [6.229, 4.132, 15.594], [5.177, 5.297, 10.265], [3.167, 1.871, 7.718], [7.318, 8.254, 6.384], [8.961, 2.545, 21.496], [7.606, 9.549, 22.957], [2.355, 6.045, 22.967], [7.605, 6.044, 22.958], [8.973, 6.044, 21.49], [6.304, 4.292, 22.596], [8.973, 9.546, 21.488], [8.654, 6.035, 19.3], [3.466, 7.932, 17.53], [8.676, 9.477, 19.366], [1.059, 7.794, 22.597], [6.31, 7.795, 22.588], [8.825, 0.719, 17.572], [7.547, 0.809, 21.007], [5.156, 2.547, 23.025], [-0.494, 2.482, 17.627], [7.266, 7.754, 18.86], [2.297, 4.287, 21.016], [2.592, 9.724, 15.611], [1.051, 0.797, 22.604], [4.973, 3.054, 15.488], [0.941, 9.6, 19.069], [3.438, 6.063, 19.282], [8.624, 7.839, 17.391], [4.736, 9.576, 17.728], [-0.097, 2.545, 23.026], [4.826, 4.292, 21.212], [4.808, 2.566, 17.692], [2.13, 4.325, 18.813], [3.721, 6.045, 21.494], [-0.423, 4.292, 21.214], [5.165, 6.05, 23.016], [-0.789, 6.219, 15.595], [0.901, 2.51, 19.117], [2.31, 7.797, 21.012], [4.825, 0.799, 21.212], [3.709, 2.546, 21.503], [0.728, 7.754, 17.318], [2.065, 0.825, 19.003], [5.942, 0.778, 17.224], [5.166, 9.544, 23.018], [2.952, 8.235, 13.273], [4.836, 7.797, 21.2], [6.175, 5.959, 18.643], [6.304, 0.798, 22.595], [6.147, 9.545, 19.155], [3.72, 9.547, 21.496], [-0.533, 9.43, 17.632], [2.347, 2.548, 22.985], [2.034, 7.724, 18.917], [7.548, 4.286, 21.008], [7.437, 4.278, 18.885], [-0.086, 6.048, 23.021], [10.169, 9.59, 15.584], [2.355, 9.548, 22.968], [3.658, 4.367, 17.354], [-0.423, 0.799, 21.213], [2.296, 0.809, 21.017], [4.621, 6.305, 17.211], [5.987, 5.714, 15.687], [1.052, 4.292, 22.603], [7.598, 2.547, 22.976], [0.962, 0.862, 17.128], [-0.412, 7.796, 21.204], [6.156, 2.504, 19.212], [7.561, 7.797, 21.003], [7.334, 0.773, 18.923], [-0.519, 6.026, 17.497], [5.941, 8.035, 17.139], [-0.087, 9.542, 23.019], [0.777, 6.856, 12.6], [0.937, 5.968, 19.06], [1.224, 7.747, 14.857], [8.026, 7.519, 12.924], [8.721, 2.54, 19.324], [2.888, 4.027, 14.953], [9.544, 4.069, 14.858], [1.702, 8.292, 11.222], [3.399, -0.065, 13.548], [3.492, 9.705, 19.356], [6.976, 9.453, 12.595], [7.54, 7.54, 15.2], [0.854, 4.159, 17.147], [7.998, 10.245, 14.391], [6.45, 3.723, 17.188], [3.404, 0.927, 17.325], [3.454, 2.552, 19.312], [6.783, 1.456, 15.04]]}, "run_times": ["melt and quench of 2 cells with the learned potential PET-MAD, 64 runs (160 atoms): 2,224 to 5,007 s each on 4 vCPUs (AMD EPYC, Intel Xeon).", "r²SCAN relaxation, 128 runs (160 atoms): 94 to 841 s each on 16 vCPUs (AMD EPYC, Intel Xeon).", "HSE06 single point, 4 runs (160 atoms): 440 to 697 s each on 16 vCPUs (AMD EPYC, Intel Xeon)."]}